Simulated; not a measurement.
{"material": "ZrZn₂ on GaN(10-10)", "family": "contacts to nitride semiconductors", "design": {"semiconductor": "GaN", "face": "(10-10)", "contact": "ZrZn2"}, "name": "ZrZn₂ on GaN(10-10)", "semiconductor": "GaN", "semiconductor_face": "(10-10)", "contact": "ZrZn2", "contact_structure": "relaxed from COD 1540924", "contact_space_group": "Fd-3m", "spin": "none, so any magnetic order is left out", "terminating_element": null, "segregated_element": null, "method": "Periodic cells of alternating semiconductor and contact, each with two interfaces and its own orientation of the contact, which takes the strain. The learned potential PET-MAD chose each cell's endings and arrangement. Our DFT code then relaxed all but the semiconductor's middle in r²SCAN (PAW, 480 eV). A barrier joins r²SCAN's Fermi level to the bulk's HSE06 band edges through the electrostatic potential in that middle, with spin–orbit coupling in the valence edge. It and the interface energy are means of the cell's two interfaces. The interface energy is against the bulk semiconductor and the strained contact, whose strain energy is the learned potential's, at the chemical potentials given, which are in the middle of any range that is left free, and against the pure element for any added atoms. That with no reservoir has each cell at the potentials that favour it least, of those that the two crystals allow. A relaxation has settled once its forces are under 0.12 eV/Å and the next step promises under 0.03 eV, or once they are under 0.35 eV/Å and two steps have gained under 0.03 eV.", "check_against_measurements": {"summary": "This method failed its comparison with measurements on such contacts. Against published electron barriers of 13 contacts on GaN and AlN, it was 1.16 eV off (root mean square), though studies of n-type and p-type layers differ by more than that among themselves. Within one study, the difference between two contacts was 1.00 eV off, which is worse than the 0.42 eV of predicting none. AlGaN₂, BN, most compounds and interface energies are unchecked. That comparison came before the search was made to favour stoichiometric faces, and a rerun of most of its cases was still worse than predicting none. The calculated gaps of GaN and AlN are 3.15 and 5.61 eV, against a measured 3.43 (Liu et al., MRS Proceedings) and 6.02 (Physical Review B 82, 075208, 2010). So these values are this method's, and aren't known to be a real contact's.", "properties": {}}, "notes": ["every interface is clean and at 0 K; the search lets the outer 3 to 4 Å of each crystal mix, which for a reactive metal can take up most or all of the contact, as that may be only 11 Å thick", "the search is short and can miss the lowest arrangement, and the barriers have no image lowering or band bending", "the k-mesh is shifted to leave out the zone's centre, so states at a band's very edge aren't sampled; a negative barrier means that the Fermi level lies in the band, and its size is rough", "VASP supplied the band edges' small steps from the k-mesh to the true extrema, and the spin–orbit shift", "in choosing the cells, any more or less N than a stoichiometric face has was priced at whichever end of the semiconductor's range of chemical potentials favours it least"], "caution": "Some of these results are doubtful; see the notes after them.", "electron_barrier_eV": 0.76, "hole_barrier_eV": 2.39, "hse06_band_gap_eV": 3.15, "interface_energy_J_per_m2": 0.11, "interface_energy_with_no_reservoir_J_per_m2": 0.39, "values_are": "means over the cells", "cells_without_a_result": 0, "barrier_standard_error_eV": 0.27, "barrier_standard_error_is": "from the 0.27 eV by which such a contact's cells usually scatter", "chemical_potentials_against_the_elements_eV": {"Ga": -0.65, "N": -0.65, "Zr": -0.5, "Zn": -0.25}, "cells": [{"contact_face": "(111)", "contact_strains_percent": [6.4, 0.1], "area_angstrom2": 49.7, "formula": "Ga54N54Zn25Zr16", "electron_barrier_eV": 0.76, "hole_barrier_eV": 2.39, "interface_energy_J_per_m2": 0.11, "rough_electron_barriers_at_the_semiconductors_upper_and_lower_faces_from_the_field_in_its_middle_eV": [0.7, 0.82], "k_mesh": [6, 4, 1], "largest_force_eV_per_angstrom": 0.089, "relaxation_settled": true, "thickest_mixed_layer_angstrom": 2.7, "contact_atoms": 41, "contact_atoms_over_3.6_angstrom_from_the_semiconductors": 22, "structure_from_the_learned_potential": {"lattice_angstrom": [[0.0, 5.194, 0.0], [-9.565, 0.0, 0.0], [4.281, -0.293, 39.714]], "species": ["Zn", "Zn", "Zn", "Zn", "Zn", "Zn", "Zn", "Ga", "Zr", "Zr", "Zr", "Zr", "N", "N", "Ga", "N", "Ga", "N", "Ga", "Ga", "N", "Ga", "N", "N", "N", "Ga", "Ga", "N", "Ga", "N", "Ga", "Ga", "N", "Ga", "N", "N", "N", "N", "Ga", "Ga", "Ga", "Ga", "N", "Ga", "N", "Ga", "N", "Ga", "N", "Ga", "N", "Ga", "N", "Ga", "N", "Ga", "N", "Ga", "N", "Ga", "N", "Ga", "N", "Ga", "N", "Ga", "N", "Ga", "N", "Ga", "N", "Ga", "N", "Ga", "N", "Ga", "N", "Ga", "N", "Ga", "N", "Ga", "N", "Ga", "N", "Ga", "N", "Ga", "N", "Ga", "Ga", "Ga", "N", "N", "N", "N", "N", "N", "Ga", "Ga", "Ga", "Ga", "Ga", "Ga", "N", "N", "N", "N", "Ga", "N", "N", "Ga", "Ga", "Ga", "Ga", "N", "N", "N", "Zr", "Zr", "Zr", "Zr", "Zn", "Zn", "Ga", "Zn", "Zn", "Zn", "Zn", "Zn", "Zn", "Zr", "Zr", "Zn", "Zn", "Zr", "Zr", "Zn", "Zn", "Zn", "Zn", "Zn", "Zn", "Zr", "Zr", "Zn", "Zn", "Zr", "Zr"], "cartesian_positions_angstrom": [[-6.81, 3.371, -15.86], [-4.417, 4.722, -15.66], [-8.944, 4.602, -15.659], [-8.864, 1.963, -15.59], [-1.946, 0.813, -15.518], [-4.249, 2.015, -15.535], [-0.901, 3.169, -14.153], [-5.629, 3.281, -13.795], [-6.328, 0.65, -13.456], [-0.15, 0.553, -13.157], [-3.242, 4.825, -13.075], [-8.032, 3.1, -12.316], [-7.942, 0.57, -12.07], [-4.756, 0.604, -11.97], [-1.779, 2.608, -11.892], [-1.757, 0.586, -11.882], [-4.408, 2.515, -11.848], [-7.971, 3.257, -10.213], [-7.963, 0.055, -10.156], [-4.79, 5.161, -10.111], [-4.773, 3.21, -10.066], [-1.615, 5.17, -10.044], [-1.596, 3.22, -10.042], [-6.387, 0.635, -9.227], [-9.55, 0.64, -9.22], [-6.388, 2.589, -9.221], [-9.545, 2.596, -9.203], [-3.212, 0.62, -9.166], [-3.187, 2.572, -9.11], [-6.385, 3.227, -7.388], [-6.384, 5.185, -7.358], [-9.555, 5.188, -7.351], [-9.554, 3.231, -7.374], [-3.197, 5.182, -7.317], [-3.189, 3.231, -7.312], [-1.586, 0.635, -6.445], [-7.969, 0.637, -6.445], [-4.799, 0.635, -6.438], [-7.967, 2.594, -6.434], [-4.798, 2.591, -6.425], [-1.58, 2.592, -6.423], [-4.786, -0.0, -4.588], [-4.788, 3.238, -4.602], [-1.591, 0.0, -4.591], [-1.59, 3.239, -4.601], [-7.97, 0.001, -4.592], [-7.97, 3.238, -4.608], [-6.377, 2.599, -3.682], [-6.377, 0.642, -3.682], [-3.188, 2.599, -3.682], [-3.188, 0.642, -3.682], [0.0, 2.599, -3.682], [0.0, 0.642, -3.682], [-3.188, 0.002, -1.841], [-3.188, 3.239, -1.841], [0.0, 0.002, -1.841], [0.0, 3.239, -1.841], [-6.377, 0.002, -1.841], [-6.377, 3.239, -1.841], [-4.783, 2.599, -0.92], [-4.783, 0.642, -0.92], [-1.594, 2.599, -0.92], [-1.594, 0.642, -0.92], [-7.971, 2.599, -0.92], [-7.971, 0.642, -0.92], [-1.594, 0.002, 0.92], [-1.594, 3.239, 0.92], [-7.971, 0.002, 0.92], [-7.971, 3.239, 0.92], [-4.783, 0.002, 0.92], [-4.783, 3.239, 0.92], [-3.188, 2.599, 1.841], [-3.188, 0.642, 1.841], [0.0, 2.599, 1.841], [0.0, 0.642, 1.841], [-6.377, 2.599, 1.841], [-6.377, 0.642, 1.841], [0.0, 0.002, 3.682], [0.0, 3.239, 3.682], [-6.377, 0.002, 3.682], [-6.377, 3.239, 3.682], [-3.188, 0.002, 3.682], [-3.188, 3.239, 3.682], [-1.593, 2.6, 4.589], [-1.594, 0.644, 4.599], [-7.972, 2.6, 4.59], [-7.972, 0.644, 4.599], [-4.782, 2.6, 4.594], [-4.782, 0.643, 4.607], [-7.975, 5.195, 6.42], [-1.59, 5.195, 6.419], [-4.781, 5.196, 6.432], [-7.976, 3.24, 6.444], [-1.591, 3.241, 6.442], [-4.78, 3.238, 6.456], [-6.385, 0.64, 7.349], [-0.002, 0.643, 7.35], [-3.178, 0.64, 7.355], [-6.385, 2.595, 7.339], [-3.176, 2.595, 7.343], [-0.002, 2.597, 7.352], [-6.405, 5.196, 9.166], [-0.002, 5.195, 9.166], [-3.156, 5.196, 9.172], [-6.398, 3.246, 9.213], [-0.006, 3.24, 9.213], [-3.159, 3.246, 9.219], [-4.784, 0.649, 10.025], [-4.779, 2.652, 10.034], [-7.972, 0.645, 10.101], [-1.592, 0.646, 10.12], [-7.988, 2.597, 10.132], [-1.577, 2.599, 10.159], [-8.225, 5.253, 11.961], [-1.308, 5.245, 11.976], [-4.762, 2.858, 12.011], [-8.09, 3.221, 12.0], [-1.481, 3.231, 12.046], [-4.757, 0.645, 12.098], [-9.546, 2.347, 13.279], [-3.148, 3.296, 13.306], [-6.444, 3.304, 13.259], [-2.491, 0.723, 14.017], [-7.051, 0.746, 14.028], [-4.847, 0.138, 14.803], [-8.096, 4.368, 15.777], [-8.115, 1.84, 15.9], [-0.768, 0.457, 15.868], [-3.258, 1.834, 16.091], [-5.49, 3.038, 16.064], [-3.047, 4.306, 16.138], [-0.809, 3.051, 17.269], [-5.662, 0.476, 17.467], [-7.229, 3.095, 17.925], [-2.337, 0.508, 18.018], [-8.814, 0.47, 18.422], [-3.981, 3.069, 18.555], [-8.785, 3.079, 20.008], [-4.022, 0.467, 20.044], [-6.432, 1.78, 20.048], [-1.59, 4.365, 20.026], [-6.432, 4.366, 20.054], [-1.588, 1.781, 20.034], [-8.763, 0.49, 21.607], [-4.078, 3.059, 21.536], [-5.662, 0.478, 22.128], [-0.733, 3.045, 22.072], [-7.185, 3.117, 22.834], [-2.414, 0.485, 22.6]]}, "structure_relaxed_in_r2scan": {"lattice_angstrom": [[0.0, 5.194, 0.0], [-9.565, 0.0, 0.0], [4.22, -0.436, 39.714]], "species": ["Zn", "Zn", "Zn", "Zn", "Zn", "Zn", "Zn", "Ga", "Zr", "Zr", "Zr", "Zr", "N", "N", "Ga", "N", "Ga", "N", "Ga", "Ga", "N", "Ga", "N", "N", "N", "Ga", "Ga", "N", "Ga", "N", "Ga", "Ga", "N", "Ga", "N", "N", "N", "N", "Ga", "Ga", "Ga", "Ga", "N", "Ga", "N", "Ga", "N", "Ga", "N", "Ga", "N", "Ga", "N", "Ga", "N", "Ga", "N", "Ga", "N", "Ga", "N", "Ga", "N", "Ga", "N", "Ga", "N", "Ga", "N", "Ga", "N", "Ga", "N", "Ga", "N", "Ga", "N", "Ga", "N", "Ga", "N", "Ga", "N", "Ga", "N", "Ga", "N", "Ga", "N", "Ga", "Ga", "Ga", "N", "N", "N", "N", "N", "N", "Ga", "Ga", "Ga", "Ga", "Ga", "Ga", "N", "N", "N", "N", "Ga", "N", "N", "Ga", "Ga", "Ga", "Ga", "N", "N", "N", "Zr", "Zr", "Zr", "Zr", "Zn", "Zn", "Ga", "Zn", "Zn", "Zn", "Zn", "Zn", "Zn", "Zr", "Zr", "Zn", "Zn", "Zr", "Zr", "Zn", "Zn", "Zn", "Zn", "Zn", "Zn", "Zr", "Zr", "Zn", "Zn", "Zr", "Zr"], "cartesian_positions_angstrom": [[-6.833, 3.338, -15.79], [-4.393, 4.726, -15.644], [-8.964, 4.591, -15.662], [-8.914, 1.966, -15.573], [-1.959, 0.76, -15.525], [-4.26, 1.999, -15.515], [-0.925, 3.219, -14.153], [-5.593, 3.314, -13.767], [-6.318, 0.666, -13.441], [-0.16, 0.591, -13.14], [-3.252, 4.819, -13.038], [-8.042, 3.148, -12.385], [-7.955, 0.466, -12.093], [-4.748, 0.626, -11.934], [-1.768, 2.646, -11.891], [-1.776, 0.638, -11.858], [-4.408, 2.528, -11.834], [-7.969, 3.252, -10.218], [-7.966, 0.034, -10.168], [-4.789, 5.176, -10.104], [-4.767, 3.228, -10.04], [-1.615, 5.191, -10.049], [-1.592, 3.244, -10.025], [-6.391, 0.645, -9.22], [-9.548, 0.651, -9.216], [-6.399, 2.597, -9.236], [-9.532, 2.604, -9.221], [-3.211, 0.64, -9.148], [-3.182, 2.592, -9.112], [-6.388, 3.238, -7.378], [-6.387, 5.194, -7.37], [-9.554, 5.197, -7.366], [-9.551, 3.241, -7.367], [-3.196, 5.196, -7.32], [-3.186, 3.246, -7.298], [-1.582, 0.645, -6.439], [-7.97, 0.647, -6.442], [-4.802, 0.645, -6.433], [-7.968, 2.602, -6.438], [-4.801, 2.6, -6.432], [-1.575, 2.601, -6.428], [-4.787, 0.002, -4.596], [-4.787, 3.241, -4.594], [-1.591, 0.003, -4.598], [-1.59, 3.243, -4.591], [-7.97, 0.004, -4.602], [-7.97, 3.242, -4.597], [-6.377, 2.599, -3.682], [-6.377, 0.642, -3.682], [-3.188, 2.599, -3.682], [-3.188, 0.642, -3.682], [0.0, 2.599, -3.682], [0.0, 0.642, -3.682], [-3.188, 0.002, -1.841], [-3.188, 3.239, -1.841], [0.0, 0.002, -1.841], [0.0, 3.239, -1.841], [-6.377, 0.002, -1.841], [-6.377, 3.239, -1.841], [-4.783, 2.599, -0.92], [-4.783, 0.642, -0.92], [-1.594, 2.599, -0.92], [-1.594, 0.642, -0.92], [-7.971, 2.599, -0.92], [-7.971, 0.642, -0.92], [-1.594, 0.002, 0.92], [-1.594, 3.239, 0.92], [-7.971, 0.002, 0.92], [-7.971, 3.239, 0.92], [-4.783, 0.002, 0.92], [-4.783, 3.239, 0.92], [-3.188, 2.599, 1.841], [-3.188, 0.642, 1.841], [0.0, 2.599, 1.841], [0.0, 0.642, 1.841], [-6.377, 2.599, 1.841], [-6.377, 0.642, 1.841], [0.0, 0.002, 3.682], [0.0, 3.239, 3.682], [-6.377, 0.002, 3.682], [-6.377, 3.239, 3.682], [-3.188, 0.002, 3.682], [-3.188, 3.239, 3.682], [-1.595, 2.599, 4.596], [-1.595, 0.645, 4.593], [-7.972, 2.599, 4.596], [-7.971, 0.645, 4.592], [-4.782, 2.602, 4.603], [-4.781, 0.646, 4.598], [-7.971, 5.196, 6.426], [-1.595, 5.196, 6.427], [-4.779, 5.198, 6.437], [-7.972, 3.241, 6.436], [-1.596, 3.241, 6.436], [-4.78, 3.24, 6.452], [-6.379, 0.642, 7.342], [-0.001, 0.646, 7.336], [-3.181, 0.642, 7.353], [-6.384, 2.595, 7.353], [-3.18, 2.596, 7.36], [-0.003, 2.6, 7.352], [-6.388, 5.195, 9.182], [-0.001, 5.197, 9.166], [-3.169, 5.195, 9.198], [-6.398, 3.246, 9.199], [-0.007, 3.242, 9.189], [-3.165, 3.244, 9.212], [-4.782, 0.664, 10.046], [-4.787, 2.642, 10.062], [-7.97, 0.647, 10.073], [-1.586, 0.643, 10.105], [-7.994, 2.597, 10.132], [-1.572, 2.595, 10.154], [-8.192, 5.233, 11.945], [-1.332, 5.216, 11.973], [-4.816, 2.97, 11.994], [-8.137, 3.214, 11.969], [-1.469, 3.221, 12.007], [-4.813, 0.582, 12.157], [-9.538, 2.243, 13.289], [-3.148, 3.207, 13.212], [-6.489, 3.268, 13.247], [-2.51, 0.656, 13.993], [-7.078, 0.712, 14.046], [-4.888, -0.062, 14.821], [-8.152, 4.229, 15.779], [-8.211, 1.701, 15.92], [-0.829, 0.292, 15.863], [-3.315, 1.647, 16.09], [-5.552, 2.838, 16.052], [-3.094, 4.127, 16.122], [-0.898, 2.875, 17.34], [-5.732, 0.279, 17.464], [-7.295, 2.9, 17.94], [-2.398, 0.317, 18.034], [-8.87, 0.266, 18.414], [-4.053, 2.862, 18.565], [-8.85, 2.898, 20.021], [-4.091, 0.282, 20.045], [-6.5, 1.596, 20.059], [-1.651, 4.186, 20.043], [-6.499, 4.178, 20.047], [-1.641, 1.599, 20.055], [-8.837, 0.326, 21.594], [-4.105, 2.879, 21.531], [-5.714, 0.308, 22.129], [-0.796, 2.892, 22.094], [-7.265, 2.925, 22.755], [-2.511, 0.307, 22.63]]}}], "notes_on_the_results": {"notes": ["in its cell the two crystals have mixed, so the interface isn't abrupt: the barrier there is that of the mixed layer found, and not of the contact's own crystal and face, and the interface energy includes the heat of that reaction, as far as this thin cell and short search let it go", "the search could add or remove atoms at the chemical potentials given, as if from a reservoir, and the interface energy includes what that gained; had the two crystals been their only source, with pure elements left over, the same cells would give 0.39 J/m², or less if those elements reacted in turn"]}, "run_times": ["structure search with the learned potential PET-MAD (149 atoms): 1,002 s on 16 vCPUs (AMD EPYC).", "r²SCAN relaxation in our DFT code (149 atoms): 798 s on 16 vCPUs (Intel Xeon).", "r²SCAN single point in our DFT code (149 atoms): 1,538 s on 16 vCPUs (AMD EPYC)."]}